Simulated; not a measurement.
{"formula": "Mg2Ir5SiB2", "space_group": "P4/mbm", "property": "electric field gradients and quadrupole couplings", "method": {"name": "r²SCAN", "program": "dft", "known_error": "These runs use's own PAW data, which differ from the ground state's."}, "notes": ["The gradients are for atoms at rest. Vzz is the tensor's principal value of largest size. A coupling is the size of eQVzz/h, for the isotope's tabulated quadrupole moment Q (Stone, IAEA, INDC(NDS)-0833, 2021). A site's number counts its element's sites in the structure's order.", "Spin–orbit coupling is left out, which can move the gradients at and beside Ir. In our tests it moved some heavy elements' by next to nothing, and Bi's in Bi₂Se₃ by over half."], "caution": "Some of these results are doubtful; see the notes after them.", "values": {"sites": {"Mg": {"Vzz_1e21_V_per_m2": 0.91, "asymmetry": 0.24, "isotope": "25Mg", "quadrupole_coupling_size_MHz": 4.4, "highest_NQR_line_MHz": 1.3}, "Ir1": {"Vzz_1e21_V_per_m2": -8.18, "asymmetry": 0.66, "Vzz_axis": "at right angles to c", "isotope": "191Ir", "quadrupole_coupling_size_MHz": 161, "highest_NQR_line_MHz": 86.3}, "Ir2": {"Vzz_1e21_V_per_m2": -3.56, "asymmetry": 0.73, "Vzz_axis": "at right angles to c", "isotope": "191Ir", "quadrupole_coupling_size_MHz": 70.3, "highest_NQR_line_MHz": 38.2}, "Si": {"Vzz_1e21_V_per_m2": 3.4, "asymmetry": 0.0}, "B": {"Vzz_1e21_V_per_m2": 0.16, "asymmetry": 0.51, "isotope": "11B", "quadrupole_coupling_size_MHz": 0.155, "highest_NQR_line_MHz": 0.081}}}, "structure": {"cell": {"a": 9.336, "c": 2.893}, "sites": [["Mg", "4g", 0.1749, 0.6749, 0], ["Ir", "2c", 0, 0.5, 0.5], ["Ir", "8j", 0.0723, 0.2092, 0.5], ["Si", "2a", 0, 0, 0], ["B", "4g", 0.3741, 0.8741, 0]], "relaxed_in": "r²SCAN", "starting_structure": "a measured one from the Crystallography Open Database"}, "ground_state": {"method": "r²SCAN", "program": "dft", "energy_above_hull_meV_per_atom": 0, "magnetic_order": "none"}, "notes_on_the_results": {"notes": ["At Ir1, a coarser mesh of k-points changes the gradient by 12%.", "At Ir2, a coarser mesh of k-points changes the gradient by 7%.", "By Löwdin's projections in the DFT code, Ir1's d orbitals hold 8.06 electrons, and dxy + dx²−y² − (dxz + dyz)/2 − dz² is +0.29, with z along the axis of Vzz; Ir2's d orbitals hold 8.14 electrons, and dxy + dx²−y² − (dxz + dyz)/2 − dz² is +0.10, with z along the axis of Vzz. These counts move charge from anions to cations, so they compare only between sites with like neighbours, and to about 0.03 electron. A positive imbalance makes Vzz more positive, but uneven p orbitals, which aren't counted, often outweigh it.", "The gradient at Ir1 and Ir2 is less sure than the known error says.", "At Mg, Si and B, a coarser mesh of k-points may change the gradient by up to a quarter, or by 0.04 × 10²¹ V/m² where it is small."]}, "run_times": {"this_property": ["r²SCAN single point with electric field gradients (20 atoms, 750 k-points): 66 s on 4 vCPUs (Intel Xeon).", "r²SCAN single point with electric field gradients on a coarser k-mesh as a check (20 atoms, 352 k-points): 25 s on 4 vCPUs (Intel Xeon).", "r²SCAN single point (20 atoms, 352 k-points): 27 s on 16 vCPUs (AMD EPYC).", "Together these used 13 vCPU-minutes."]}}